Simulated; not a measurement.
{"formula": "MgSO4·5H2O", "space_group": "P-1", "property": "band gap", "method": {"name": "HSE06, without phonons or spin–orbit coupling, but for the values that name the coupling", "program": "dft"}, "notes": ["Coordinates of k are in the reciprocal axes of the conventional cell."], "caution": "The crystal's structure or ground state is in some doubt; see the notes after the results.", "structure": {"cell": {"a": 6.019, "b": 6.198, "c": 10.291, "alpha": 75.87, "beta": 81.72, "gamma": 70.39}, "sites": [["Mg", "1a", 0, 0, 0], ["Mg", "1g", 0, 0.5, 0.5], ["H", "2i", 0.097, 0.32, 0.1013], ["H", "2i", 0.1208, 0.1528, 0.708], ["H", "2i", 0.179, 0.6276, 0.8784], ["H", "2i", 0.2205, 0.7988, 0.51], ["H", "2i", 0.2647, 0.6067, 0.6446], ["H", "2i", 0.275, 0.1235, 0.3645], ["H", "2i", 0.2583, 0.9388, 0.2911], ["H", "2i", 0.3607, 0.1472, 0.6264], ["H", "2i", 0.3649, 0.1683, 0.8716], ["H", "2i", 0.4453, 0.8915, 0.8905], ["S", "2i", 0.344, 0.5342, 0.2103], ["O", "2i", 0.0321, 0.7381, 0.9069], ["O", "2i", 0.1535, 0.6884, 0.5751], ["O", "2i", 0.1743, 0.7723, 0.1686], ["O", "2i", 0.1896, 0.1931, 0.6179], ["O", "2i", 0.2751, 0.4346, 0.3503], ["O", "2i", 0.3123, 0.0302, 0.9029], ["O", "2i", 0.3327, 0.9568, 0.3639], ["O", "2i", 0.3454, 0.381, 0.1208], ["O", "2i", 0.4166, 0.4437, 0.7946]], "relaxed_in": "r²SCAN+rVV10", "starting_structure": "a measured one from the Crystallography Open Database"}, "values": {"band_gap_eV": 7.42, "gap_type": "indirect", "valence_top_at": "zone-boundary point k = (0.5, 0.5, 0)", "conduction_bottom_at": "Γ", "least_direct_gap_eV": 7.47, "least_direct_gap_at": "Γ", "band_gap_with_spin_orbit_eV": 7.42}, "ground_state": {"method": "r²SCAN+rVV10", "program": "dft", "energy_above_hull_meV_per_atom": 0, "band_gap_eV": 6.07, "magnetic_order": "none"}, "notes_on_the_results": {"notes": ["Spin–orbit coupling doesn't change the gap in r²SCAN on this structure, and so is taken not to change HSE06's.", "The remaining notes are on the crystal's structure and ground state.", "Learned potentials relaxed some other structures of this formula and put them higher, and DFT didn't calculate them, so one may still be lower."], "on_the_method": {"known_error": "In our tests on 19 crystals other than halides to which it gave over 6 eV, HSE06 missed the measured gap, mostly an edge of absorption, by 0.65 eV on average, and was usually too narrow."}}, "run_times": {"this_property": ["HSE06 single point with band energies (42 atoms, 18 k-points, bands at 6 k-points): 26 s on 16 vCPUs (AMD EPYC).", "r²SCAN single point, 2 runs (42 atoms): 7 s (32 k-points) and 14 s (126 k-points) on 16 vCPUs (AMD EPYC).", "r²SCAN single point with band energies, 2 runs (42 atoms, 32 k-points): 10 s (bands at 30 k-points) and 19 s (bands at 115 k-points) on 16 vCPUs (AMD EPYC).", "r²SCAN+SOC single point with band energies (42 atoms, 32 k-points, with a search for the band edges over many further k-points): 24 s on 16 vCPUs (AMD EPYC).", "Together these used 27 vCPU-minutes.", "Of these, the runs added for a study of the band edges with spin–orbit coupling (methods run: r²SCAN, r²SCAN+SOC) used 20 vCPU-minutes.", "A calculation may also rest on runs that weren't added for it."]}}